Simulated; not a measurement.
{"formula": "La4RuGe3", "space_group": "Pmm2", "property": "relaxed structure and formation energy", "method": {"name": "r²SCAN", "program": "dft", "known_error": "On alloys and other crystals with few anions or none in our tests, it missed measured formation enthalpies by 0.05 eV per atom and volumes by 1.5% on average. Its competing phases and elements may have used any of our builds. Put on one zero, their energies agreed within 0.13 meV per atom in nine of ten, but about one magnetic run in fifty ended in another state."}, "notes": ["The hull is built from a list of measured and predicted phases of these elements, in the same method. Most of those were relaxed by a learned potential and then loosely by DFT, which in a few left the potential's cell as it was.", "In our tests the cohesive energies of 22 transition metals missed by 0.4 eV per atom on average, and a compound carries its elements' errors in proportion.", "The states at the Fermi level are averaged over about 0.1 eV.", "A label such as La1 counts that element's sites, in the structure's order.", "The formation energy is relative to double hcp La, hcp Ru and diamond Ge.", "Our list of phases has no other structure of this formula, so none was compared.", "r²SCAN can give a metal moments that are too large, or that the real one lacks, and can choose the wrong order."], "caution": "Some of these results are doubtful; see the notes after them.", "structure": {"cell": {"a": 4.23, "b": 4.562, "c": 10.834}, "sites": [["La", "1a", 0, 0, 0], ["La", "1b", 0, 0.5, 0.4546], ["La", "1c", 0.5, 0, 0.687], ["La", "1d", 0.5, 0.5, 0.1877], ["Ru", "1a", 0, 0, 0.2209], ["Ge", "1b", 0, 0.5, 0.7524], ["Ge", "1c", 0.5, 0, 0.3839], ["Ge", "1d", 0.5, 0.5, 0.9019]], "relaxed_in": "r²SCAN", "before_relaxation": {"source": "a calculated one from the Alexandria database", "space_group": "Pmm2", "cell": {"a": 4.192, "b": 4.535, "c": 10.996}, "sites": [["La", "1a", 0, 0, 0], ["La", "1b", 0, 0.5, 0.4716], ["La", "1c", 0.5, 0, 0.7018], ["La", "1d", 0.5, 0.5, 0.2088], ["Ru", "1a", 0, 0, 0.2606], ["Ge", "1b", 0, 0.5, 0.7665], ["Ge", "1c", 0.5, 0, 0.4063], ["Ge", "1d", 0.5, 0.5, 0.9194]]}}, "values": {"formation_energy_eV_per_atom": -0.759, "energy_above_hull_meV_per_atom": 109, "cohesive_energy_eV_per_atom": 4.97, "band_gap_eV": 0.0, "states_at_fermi_level_per_eV_per_atom": 0.49, "unenhanced_sommerfeld_coefficient_mJ_per_K2_per_mol_of_atoms": 1.16, "density_g_per_cm3": 6.95, "volume_Å3_per_atom": 26.13, "magnetic_order": "antiferromagnetic", "kind_of_order_is_decided_in_this_method": false, "net_moment_μB_per_formula_unit": 0.0, "dimensions_of_bonding": 3, "is_polar": true, "nearest_neighbours_Å": {"La–Ru": 2.39, "Ge–Ge": 2.66, "Ru–Ge": 2.76, "La–Ge": 3.1}, "neighbours": {"La1": "1 Ru at 2.39 Å, 6 Ge (4 at 3.29 and 2 at 3.52 Å) and 6 La (4 at 3.72 and 2 at 4.00 Å)", "La2": "5 Ge (4 at 3.20 and 1 at 3.23 Å), 2 Ru at 3.41 Å and 6 La (2 at 3.58 and 4 at 4.00 Å)", "La3": "7 Ge (4 at 3.19, 2 at 3.26 and 1 at 3.28 Å) and 6 La at 4.00 Å", "La4": "3 Ge (1 at 3.10 and 2 at 3.12 Å), 4 Ru at 3.13 Å and 6 La (2 at 3.58 and 4 at 3.72 Å)", "Ru": "7 La (1 at 2.39, 4 at 3.13 and 2 at 3.41 Å) and 2 Ge at 2.76 Å", "Ge1": "2 Ge at 2.66 Å (105° apart) and 5 La (4 at 3.19 and 1 at 3.23 Å) [2 more La at 3.52 Å]", "Ge2": "2 Ru at 2.76 Å (100° apart) and 7 La (2 at 3.12, 4 at 3.20 and 1 at 3.28 Å)", "Ge3": "2 Ge at 2.66 Å (105° apart) and 7 La (1 at 3.10, 2 at 3.26 and 4 at 3.29 Å)"}, "lowest_mixture_of_other_formulas": [{"formula": "La4Ge3", "space_group": "I-43d", "share_of_atoms": 0.583, "formation_energy_eV_per_atom": -0.974, "structure_is_by_analogy": true}, {"formula": "La3Ru2Ge2", "space_group": "Pbcm", "share_of_atoms": 0.292, "formation_energy_eV_per_atom": -0.709, "structure_is_by_analogy": true}, {"formula": "LaRuGe", "space_group": "P4/nmm", "share_of_atoms": 0.125, "formation_energy_eV_per_atom": -0.743, "structure_is_from": "the Materials Project"}], "energy_above_that_mixture_meV_per_atom": 109}, "notes_on_the_results": {"notes": ["DFT reaches this structure both by itself and after a learned potential has taken the relaxation's first steps. No distortion of lower symmetry was looked for, except any that an order of spins or orbitals brings, so the crystal may be unstable against one.", "The crystal's relaxation moved far from the starting structure.", "The magnetic order is undecided, since the lowest states are too close to rank with confidence."]}, "run_times": {"relaxation_and_ground_state": ["The learned potential PET-MAD, first guess at the structure, which DFT may not use (8 atoms): 16 s on 4 vCPUs (AMD EPYC).", "r²SCAN single point, 13 runs (8 atoms): from 21 s (210 k-points, light settings) to 56 s (288 k-points, spin-polarised, light settings) on 4 vCPUs (AMD EPYC), summing to 9.3 min.", "r²SCAN single point, 12 runs (spin-polarised): from 25 s (8 atoms, 432 k-points) to 4.0 min (32 atoms, 60 k-points, light settings) on 16 vCPUs (AMD EPYC), summing to 13 min.", "r²SCAN relaxation, 3 runs (8 atoms): from 16 s (192 k-points, 5 steps) to 85 s (196 k-points, spin-polarised, 13 steps) on 16 vCPUs (AMD EPYC), summing to 2.3 min.", "r²SCAN single point with band energies (16 atoms, 216 k-points, bands at 142 k-points, spin-polarised): 1.9 min on 16 vCPUs (AMD EPYC).", "Together these used 5.3 vCPU-hours."]}}